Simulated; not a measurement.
{"formula": "Ti2CoIr2CuAl2", "space_group": "P-4m2", "property": "relaxed structure and formation energy", "method": {"name": "r²SCAN", "program": "dft", "known_error": "On magnetic metals in our tests, it missed measured formation enthalpies by 0.08 eV per atom and volumes by 2% on average. Its competing phases and elements may have used any of our builds. Put on one zero, their energies agreed within 0.13 meV per atom in nine of ten, but about one magnetic run in fifty ended in another state."}, "notes": ["A learned potential took the relaxation's first steps, and DFT finished it. No distortion of lower symmetry was looked for, except any that an order of spins or orbitals brings, so the crystal may be unstable against one.", "The values with spin–orbit coupling rest on a further run, with no atom moved and the spins started along c. All the others leave it out.", "The hull is built from a list of measured and predicted phases of these elements, in the same method. Most of those were relaxed by a learned potential and then loosely by DFT, which in a few left the potential's cell as it was.", "In our tests the cohesive energies of 22 transition metals missed by 0.4 eV per atom on average, and a compound carries its elements' errors in proportion.", "The states at the Fermi level are averaged over about 0.1 eV.", "A label such as Ir1 counts that element's sites, in the structure's order.", "Our list of phases has no other structure of this formula, so none was compared.", "r²SCAN puts the magnetic metals Cr, Fe and Co too low in energy beside many of their compounds, so one that has been made can seem unstable, most of all where that element is among its competing phases. In our tests, the formation energies of CoSb, Co₂P, Zr₂Co, HfCo₂, FeGe, FeSi and Cr₃Si lay about 0.1 to 0.2 eV per atom above measured ones, but those of Pt's alloys with Cr or Fe (CrPt₃, FePt, FePt₃ and Fe₃Pt) lay about as far below.", "r²SCAN can give a metal moments that are too large, or that the real one lacks, and can choose the wrong order."], "values": {"formation_energy_eV_per_atom": -0.811, "energy_above_hull_meV_per_atom": 4, "cohesive_energy_eV_per_atom": 5.74, "band_gap_eV": 0.0, "states_at_fermi_level_per_eV_per_atom": 0.55, "unenhanced_sommerfeld_coefficient_mJ_per_K2_per_mol_of_atoms": 1.3, "density_g_per_cm3": 9.95, "volume_Å3_per_atom": 13.7, "magnetic_order": "antiferromagnetic", "kind_of_order_is_decided_in_this_method": true, "net_moment_μB_per_formula_unit": 0.0, "formation_energy_with_spin_orbit_eV_per_atom": -0.804, "band_gap_with_spin_orbit_eV": 0.0, "states_at_fermi_level_with_spin_orbit_per_eV_per_atom": 0.55, "dimensions_of_bonding": 3, "is_polar": false, "nearest_neighbours_Å": {"Ti–Co": 2.6, "Ti–Ir": 2.6, "Co–Al": 2.61, "Cu–Al": 2.61, "Ir–Al": 2.61}, "neighbours": {"Ti": "2 Co at 2.60 Å, 4 Ir (2 at 2.60 and 2 at 2.62 Å), 2 Cu at 2.62 Å and 6 Al (1 at 2.99, 4 at 3.01 and 1 at 3.05 Å)", "Co": "4 Ti at 2.60 Å, 4 Al at 2.61 Å and 6 Ir (4 at 3.01 and 2 at 3.02 Å)", "Ir1": "4 Ti at 2.60 Å, 4 Al at 2.61 Å, 4 Co at 3.01 Å and 2 Cu at 3.02 Å", "Ir2": "4 Al at 2.61 Å, 4 Ti at 2.62 Å, 4 Cu at 3.01 Å and 2 Co at 3.02 Å", "Cu": "4 Al at 2.61 Å, 4 Ti at 2.62 Å and 6 Ir (4 at 3.01 and 2 at 3.02 Å)", "Al": "2 Co at 2.61 Å, 4 Ir at 2.61 Å, 2 Cu at 2.61 Å and 6 Ti (1 at 2.99, 4 at 3.01 and 1 at 3.05 Å)"}, "lowest_mixture_of_other_formulas": [{"formula": "TiCoIrAl", "space_group": "F-43m", "share_of_atoms": 0.5, "formation_energy_eV_per_atom": -0.901, "structure_is_from": "Alexandria"}, {"formula": "Ti13Ir8Al9", "space_group": "R3m", "share_of_atoms": 0.208, "formation_energy_eV_per_atom": -0.921, "structure_is_by_analogy": true}, {"formula": "Ir2TiAl", "space_group": "I4/mmm", "share_of_atoms": 0.139, "formation_energy_eV_per_atom": -1.078, "structure_is_from": "OQMD"}, {"formula": "Cu5Al", "space_group": "P-62m", "share_of_atoms": 0.117, "formation_energy_eV_per_atom": -0.137, "structure_is_from": "Alexandria"}, {"formula": "Cu10Al3", "space_group": "P6_3/m", "share_of_atoms": 0.036, "formation_energy_eV_per_atom": -0.188, "structure_is_by_analogy": true}], "energy_above_that_mixture_meV_per_atom": 4}, "structure": {"cell": {"a": 4.262, "c": 6.035}, "sites": [["Ti", "2g", 0, 0.5, 0.2461], ["Co", "1a", 0, 0, 0], ["Ir", "1b", 0.5, 0.5, 0], ["Ir", "1d", 0, 0, 0.5], ["Cu", "1c", 0.5, 0.5, 0.5], ["Al", "2g", 0, 0.5, 0.7511]], "relaxed_in": "r²SCAN", "before_relaxation": {"source": "a calculated one from the Open Quantum Materials Database", "space_group": "P-4m2", "cell": {"a": 4.279, "c": 6.058}, "sites": [["Ti", "2g", 0, 0.5, 0.246], ["Co", "1a", 0, 0, 0], ["Ir", "1b", 0.5, 0.5, 0], ["Ir", "1d", 0, 0, 0.5], ["Cu", "1c", 0.5, 0.5, 0.5], ["Al", "2g", 0, 0.5, 0.7508]]}}, "notes_on_the_results": {"notes": ["The formation energy is relative to ω-Ti (lower in r²SCAN than its usual form), ferromagnetic fcc Co (lower in r²SCAN than its usual form), fcc Ir, fcc Cu and fcc Al."]}, "run_times": {"relaxation_and_ground_state": ["The learned potential PET-OMat, first guess at the structure, which DFT may not use (8 atoms): 12 s on 4 vCPUs (AMD EPYC).", "r²SCAN single point, 10 runs: from 10 s (8 atoms, 392 k-points, light settings) to 46 s (16 atoms, 200 k-points, spin-polarised, light settings) on 4 vCPUs (AMD EPYC), summing to 4.5 min.", "r²SCAN single point, 3 runs (16 atoms, spin-polarised): from 16 s (256 k-points, light settings) to 31 s (384 k-points) on 16 vCPUs (AMD EPYC), summing to 74 s.", "r²SCAN relaxation, 2 runs (spin-polarised): 14 s (8 atoms, 360 k-points, 5 steps) and 39 s (16 atoms, 384 k-points, 4 steps) on 16 vCPUs (AMD EPYC).", "r²SCAN single point with band energies (16 atoms, 384 k-points, bands at 113 k-points, spin-polarised): 41 s on 16 vCPUs (AMD EPYC).", "r²SCAN single point with density of states (16 atoms, 5×5×5 k-mesh, 10×10×10 k-mesh for the density of states, spin-polarised): 28 s on 16 vCPUs (AMD EPYC).", "r²SCAN+SOC single point with density of states (16 atoms, 5×5×5 k-mesh, 10×10×10 k-mesh for the density of states): 68 s on 16 vCPUs (AMD EPYC).", "Together these used 89 vCPU-minutes."]}}